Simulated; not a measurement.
{"formula": "Au4InBi2Sb", "space_group": "I4/mmm", "property": "Mössbauer parameters", "of": {"nucleus": "197Au"}, "method": {"name": "r²SCAN+rVV10", "program": "dft", "known_error": "Those of linear gold(I) were 11 to 38% too small, and those of square-planar gold(III) up to 1.9 mm/s off, most of all where the measured one is near zero."}, "notes": ["Spin–orbit coupling is left out, which can move the gradients at and beside Au, In, Bi and Sb. In our tests it moved some heavy elements' by next to nothing, and Bi's in Bi₂Se₃ by over half.", "The line was fitted to shifts from −1.47 to +2.45 mm/s, so one outside that range may be further off."], "caution": "Some of these results are doubtful; see the notes after them.", "structure": {"cell": {"a": 5.766, "c": 11.496}, "sites": [["Au", "4c", 0, 0.5, 0], ["Au", "4e", 0, 0, 0.2454], ["In", "2a", 0, 0, 0], ["Bi", "4d", 0, 0.5, 0.25], ["Sb", "2b", 0, 0, 0.5]], "relaxed_in": "r²SCAN+rVV10", "starting_structure": "a calculated one from the Alexandria database"}, "values": {"sites": {"Au1": {"isomer_shift_mm_per_s": null, "quadrupole_splitting_mm_per_s": 1.09, "Vzz_1e21_V_per_m2": 9.76, "asymmetry": 0.59, "Vzz_axis": "at right angles to c (towards a neighbouring In)"}, "Au2": {"isomer_shift_mm_per_s": null, "quadrupole_splitting_mm_per_s": 0.19}}}, "ground_state": {"method": "r²SCAN+rVV10", "program": "dft", "energy_above_hull_meV_per_atom": 63, "magnetic_order": "none"}, "notes_on_the_results": {"notes": ["The parameters are for atoms at rest. Velocities are for the γ ray of 77.3 keV. The splitting has the sign of eQVzz, for the ground level's tabulated quadrupole moment Q of +547 mb (Stone, IAEA, INDC(NDS)-0833, 2021). A site's number counts its element's sites in the structure's order.", "At Au1 the isomer shift comes out as +4.33 mm/s.", "At Au1, a coarser mesh of k-points changes the quadrupole splitting by 0.08 mm/s.", "At Au2 the isomer shift comes out as +4.31 mm/s.", "At Au2, a coarser mesh of k-points changes the quadrupole splitting by 0.06 mm/s.", "So its gradient, in 10²¹ V/m², isn't given as a value: Vzz = +1.80 along c (along its bonds to In and Sb) and η = 0.17.", "By Löwdin's projections in the DFT code, Au1's d orbitals hold 9.65 electrons, and dxy + dx²−y² − (dxz + dyz)/2 − dz² is −0.03, with z along the axis of Vzz; Au2's d orbitals hold 9.64 electrons, and dxy + dx²−y² − (dxz + dyz)/2 − dz² is 0.00, with z along the axis of Vzz. These counts move charge from anions to cations, so they compare only between sites with like neighbours, and to about 0.03 electron. A positive imbalance makes Vzz more positive, but uneven p orbitals, which aren't counted, often outweigh it.", "The isomer shift is against a source in Pt, from the density at the nucleus by a straight line that is fitted to the measured shifts of 12 sites. It misses those by nearly a fifth of their range, so the shift isn't given as a value.", "The remaining notes are on the crystal's structure and ground state.", "The crystal's relaxation began in space group Fmmm with 8 atoms in the primitive cell, and ended within 0.03 Å of the higher symmetry of space group I4/mmm."]}, "run_times": {"this_property": ["r²SCAN+rVV10 single point with electric field gradients (8 atoms, 2,025 k-points): 2.0 min on 4 vCPUs (Intel Xeon).", "r²SCAN+rVV10 single point with electric field gradients on a coarser k-mesh as a check (8 atoms, 972 k-points): 28 s on 4 vCPUs (Intel Xeon).", "r²SCAN+rVV10 single point (8 atoms, 576 k-points): 12 s on 16 vCPUs (AMD EPYC).", "Together these used 13 vCPU-minutes."]}}